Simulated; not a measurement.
{"material": "amorphous Al₄₃Ge₂₉P₁₉Si₉ oxide", "family": "silicate glasses and oxynitrides", "design": {"base": "Al", "second": "Si", "second_percent": 9, "third": "Ge", "third_percent": 29, "fourth": "P", "fourth_percent": 19, "nitrogen": 0}, "nominal_atomic_percent": {"Al": 14.93, "Ge": 10.07, "O": 65.28, "P": 6.6, "Si": 3.12}, "method": "One cell of this glass, which learned potentials quenched from the melt and DFT then relaxed. One cell's values scatter about the glass's. Springs kept the hot anions from pairing. So fast a quench leaves more disorder than a real glass has, and the composition may really crystallise or unmix. VASP then calculated the cells in r²SCAN+rVV10 at one k-point, without spin. A cell counts as relaxed if no force is over 0.15 eV/Å. A learned potential proposes how the ions follow a strain or a field, and directions in which it slides are pinned. That can leave one cell's modulus a fifth too high. The moduli are Voigt's averages, an upper bound. Neighbours are counted within 1.32 times the cation's usual distance to its three nearest anions, and their means are over the cations. The mean bond length averages each kind of bond's median. The formation energy is from the elements' crystals and molecules, whose runs had their own cutoff and k-meshes, with no correction. The electrons' responses are plain r²SCAN's. The spectrum is of independent electrons on a finer mesh, with the empty bands raised by HSE06's shift. Tauc's line is fitted where α is 30,000 to 200,000 per cm, and no gap is given where it ends well below the cells' lowest transitions. The index is at 633 nm, from ε∞ in a finite field, with that spectrum's dispersion.", "check_against_measurements": {"summary": "Against measurements on dense films and bulk glasses of oxides and oxynitrides, this method's mean error, and its root-mean-square error in a change, were: density 1% low and 5% (45 cases); Young's modulus 18% low and 21% (29 cases); index 1% high and 3% (34 cases); dielectric constant κ 3% low and 37% (76 cases); Tauc gap 13% low and 23% (31 cases, and 1 with no value). Over amorphous materials of all sorts, they were 1% high and 2% for 50 bond lengths, and 1% high and 13% for 53 coordination numbers. No formation energy or thermal conductivity was compared.", "properties": {"density": {"bar": "met", "least_change_taken_as_resolved": "12%"}, "Young's modulus": {"bar": "missed, with an error in a change of 21% (23% among films), against a bar of 11% and 64% for predicting no change", "least_change_taken_as_resolved": "26%"}, "refractive index": {"bar": "missed, with an error in a change of 4.1% among films, against a bar of 3.5% and 19% for predicting no change", "least_change_taken_as_resolved": "7%"}, "dielectric constant κ": {"bar": "missed, with an error in a change of 37% (45% among films), against a bar of 15% and 90% for predicting no change", "least_change_taken_as_resolved": "45%"}, "Tauc gap": {"bar": "missed, with an error in a change of 23%, against a bar of 9% and 39% for predicting no change", "least_change_taken_as_resolved": "26%"}, "mean bond length": {"bar": "missed, with an error in a change of 2.7% among films, against a bar of 2% and 22% for predicting no change", "least_change_taken_as_resolved": "4%"}, "mean coordination number": {"bar": "missed, with an error in a change of 13% (15% among films), against a bar of 10% and 69% for predicting no change", "least_change_taken_as_resolved": "17%"}}}, "atoms_in_the_cell": {"Al": 15, "Ge": 10, "O": 66, "P": 7, "Si": 3}, "density_g_per_cm3": 3.31, "youngs_modulus_gpa": 106.846, "mean_coordination": 4.343, "mean_bond_length_angstrom": 1.735, "formation_energy_ev_per_atom": -2.557, "static_dielectric_constant": 7.0, "refractive_index": 1.634, "tauc_gap_ev": 5.139, "bulk_modulus_gpa": 73.824, "shear_modulus_gpa": 42.44, "electronic_dielectric_constant": 2.629, "hse06_gap_between_levels_at_gamma_ev": 5.225, "failures": [], "structure_from_the_learned_potential": {"cubic_cell_side_angstrom": 10.765, "positions_angstrom": {"Al": [[1.716, 9.861, 10.575], [7.533, 9.756, 1.379], [9.735, 10.545, 6.496], [3.818, 0.68, 9.833], [9.849, 5.442, 7.78], [2.486, 3.997, 7.927], [8.436, 0.992, 3.655], [5.595, 10.004, 3.95], [5.419, 5.734, 0.395], [4.335, 4.183, 2.547], [8.75, 1.372, 0.496], [8.183, 4.132, 2.733], [0.99, 2.173, 10.122], [2.356, 4.488, 0.502], [6.564, 5.122, 7.103]], "Ge": [[4.575, 8.657, 0.508], [3.922, 2.844, 5.814], [6.453, 2.269, 8.843], [8.704, 8.961, 4.062], [8.732, 6.92, 0.535], [8.019, 6.065, 5.176], [8.007, 4.293, 10.297], [7.719, 10.218, 8.781], [0.716, 10.303, 2.941], [0.041, 2.384, 2.049]], "O": [[8.312, 5.691, 6.929], [3.676, 1.083, 0.875], [10.536, 1.259, 0.519], [9.083, 9.76, 7.867], [10.309, 8.973, 3.408], [6.834, 3.571, 7.822], [4.324, 5.788, 3.463], [9.109, 2.966, 1.663], [5.169, 10.069, 5.751], [8.741, 5.443, 3.741], [1.988, 6.162, 10.689], [5.863, 9.656, 0.932], [6.459, 0.92, 3.88], [2.009, 1.125, 2.756], [5.039, 1.936, 9.717], [1.255, 9.69, 1.444], [1.6, 2.619, 7.213], [1.292, 5.634, 4.5], [8.142, 10.552, 10.456], [7.747, 2.513, 10.236], [2.719, 3.54, 4.803], [8.767, 10.544, 4.996], [10.529, 2.21, 8.839], [9.286, 4.78, 9.343], [4.183, 10.64, 3.025], [7.133, 0.895, 8.003], [1.125, 8.395, 9.813], [5.917, 6.5, 7.936], [1.891, 9.724, 4.26], [1.969, 0.694, 9.766], [8.276, 5.26, 1.096], [2.209, 3.649, 9.606], [10.617, 6.438, 6.346], [4.075, 3.625, 7.331], [6.417, 9.042, 8.715], [3.486, 1.123, 5.814], [2.482, 4.459, 2.427], [3.508, 9.608, 10.308], [10.274, 1.431, 6.489], [10.467, 6.805, 0.4], [0.356, 6.32, 8.765], [1.977, 7.616, 5.671], [0.311, 3.428, 3.479], [6.384, 4.811, 10.11], [0.363, 9.472, 6.248], [4.164, 4.633, 0.807], [10.293, 3.895, 6.98], [4.207, 2.384, 2.914], [6.263, 3.738, 2.731], [5.185, 7.291, 10.235], [10.347, 0.95, 3.2], [7.857, 7.165, 9.787], [7.207, 9.401, 3.249], [2.126, 5.456, 6.915], [4.26, 0.161, 8.03], [5.527, 2.98, 5.207], [8.141, 0.563, 1.944], [5.986, 6.618, 1.881], [8.321, 7.795, 5.249], [1.058, 3.241, 0.827], [8.475, 8.281, 1.488], [3.793, 7.691, 1.782], [8.033, 2.721, 4.032], [2.819, 9.642, 6.58], [6.401, 5.472, 5.377], [5.11, 8.169, 3.84]], "P": [[4.84, 7.072, 2.85], [4.053, 10.666, 6.577], [1.682, 9.144, 5.641], [3.524, 1.088, 2.372], [0.806, 6.918, 10.069], [0.071, 2.539, 7.373], [1.261, 6.208, 5.926]], "Si": [[1.671, 4.205, 3.787], [6.421, 7.469, 9.057], [6.361, 2.544, 3.917]]}}, "structure_relaxed_by_dft": {"cubic_cell_side_angstrom": 10.767, "positions_angstrom": {"Al": [[1.717, 9.855, 10.56], [7.528, 9.769, 1.379], [9.734, 10.547, 6.492], [3.818, 0.672, 9.832], [9.85, 5.441, 7.789], [2.484, 4.005, 7.932], [8.441, 0.993, 3.659], [5.6, 10.006, 3.961], [5.429, 5.729, 0.404], [4.331, 4.18, 2.55], [8.743, 1.362, 0.489], [8.182, 4.145, 2.739], [0.991, 2.165, 10.125], [2.357, 4.484, 0.502], [6.57, 5.124, 7.102]], "Ge": [[4.573, 8.658, 0.516], [3.916, 2.842, 5.818], [6.452, 2.27, 8.839], [8.711, 8.963, 4.041], [8.731, 6.932, 0.536], [8.037, 6.073, 5.187], [8.028, 4.279, 10.324], [7.708, 10.213, 8.778], [0.735, 10.324, 2.928], [0.022, 2.397, 2.042]], "O": [[8.312, 5.713, 6.948], [3.674, 1.055, 0.878], [10.526, 1.265, 0.507], [9.086, 9.765, 7.87], [10.32, 8.998, 3.396], [6.832, 3.572, 7.814], [4.318, 5.786, 3.467], [9.093, 2.983, 1.648], [5.178, 10.077, 5.76], [8.754, 5.449, 3.747], [1.983, 6.156, 10.696], [5.864, 9.664, 0.916], [6.464, 0.922, 3.883], [2.022, 1.117, 2.766], [5.041, 1.926, 9.724], [1.264, 9.692, 1.43], [1.588, 2.642, 7.2], [1.302, 5.632, 4.508], [8.132, 10.549, 10.459], [7.757, 2.498, 10.224], [2.718, 3.522, 4.788], [8.775, 10.548, 4.991], [10.537, 2.215, 8.837], [9.295, 4.787, 9.361], [4.195, 10.64, 3.034], [7.123, 0.891, 7.992], [1.13, 8.382, 9.807], [5.901, 6.478, 7.953], [1.896, 9.719, 4.257], [1.971, 0.69, 9.763], [8.282, 5.275, 1.114], [2.209, 3.645, 9.609], [10.62, 6.431, 6.35], [4.071, 3.628, 7.336], [6.401, 9.038, 8.706], [3.485, 1.117, 5.826], [2.479, 4.456, 2.421], [3.507, 9.6, 10.303], [10.276, 1.431, 6.494], [10.467, 6.812, 0.39], [0.364, 6.302, 8.77], [1.959, 7.62, 5.67], [0.297, 3.446, 3.474], [6.401, 4.798, 10.137], [0.373, 9.491, 6.249], [4.166, 4.636, 0.808], [10.268, 3.892, 6.982], [4.211, 2.379, 2.894], [6.259, 3.748, 2.735], [5.186, 7.283, 10.249], [10.35, 0.963, 3.194], [7.85, 7.18, 9.79], [7.201, 9.41, 3.246], [2.126, 5.458, 6.911], [4.259, 0.151, 8.034], [5.518, 2.982, 5.205], [8.146, 0.568, 1.948], [5.983, 6.615, 1.894], [8.334, 7.807, 5.244], [1.061, 3.237, 0.826], [8.478, 8.295, 1.493], [3.793, 7.691, 1.797], [8.038, 2.728, 4.023], [2.833, 9.632, 6.567], [6.413, 5.474, 5.374], [5.115, 8.169, 3.845]], "P": [[4.838, 7.071, 2.864], [4.057, 10.662, 6.583], [1.684, 9.151, 5.638], [3.532, 1.076, 2.372], [0.809, 6.911, 10.07], [0.063, 2.544, 7.371], [1.261, 6.21, 5.928]], "Si": [[1.668, 4.205, 3.784], [6.408, 7.467, 9.059], [6.362, 2.547, 3.918]]}}, "run_times": ["melt and quench on the learned potential PET-MAD-S 1.6 (with VASP's single points, to correct its pressure), 6 runs (98 to 103 atoms): 7,065 to 11,430 s each on 4 vCPUs (AMD EPYC).", "r²SCAN+rVV10 relaxation in VASP, 6 runs (98 to 103 atoms): 486 to 779 s each on 16 vCPUs (AMD EPYC, Intel Xeon).", "r²SCAN response to a field in VASP, 4 runs (101 to 103 atoms): 1,489 to 2,395 s each on 16 vCPUs (AMD EPYC, Intel Xeon).", "r²SCAN+rVV10 force constants in VASP, 4 runs (101 to 103 atoms): 1,213 to 1,364 s each on 16 vCPUs (AMD EPYC, Intel Xeon).", "r²SCAN+rVV10 elastic constants in VASP, 5 runs (98 to 103 atoms): 1,614 to 2,732 s each on 16 vCPUs (AMD EPYC).", "HSE06 levels in VASP, 4 runs (101 to 103 atoms): 233 to 321 s each on 16 vCPUs (AMD EPYC, Intel Xeon).", "r²SCAN optical spectrum in VASP, 4 runs (101 to 103 atoms): 643 to 957 s each on 16 vCPUs (AMD EPYC, Intel Xeon).", "r²SCAN response to a field in VASP (again, by damped steps, as the Born charges had missed their sum rule), 2 runs (101 to 103 atoms): 2,344 to 3,270 s each on 16 vCPUs (AMD EPYC, Intel Xeon).", "r²SCAN+rVV10 elastic constants in VASP, with no result: 1,780 s on 16 vCPUs (AMD EPYC)."]}